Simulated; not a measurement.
{"formula": "AlP", "space_group": "F-43m", "property": "second-order optical susceptibility", "method": {"name": "r²SCAN perturbation theory to third order, for the electrons at low frequency with the ions held", "program": "The DFT code, with our own scripts for the figures over directions", "known_error": "In our tests on 17 crystals with gaps over 1.5 eV in r²SCAN, a main entry was typically 15% from the one measured with infrared light and at worst 3 times it, in NaNO₂, and small entries were far rougher."}, "notes": ["The response has local fields but no excitons, and keeps r²SCAN's own gap, which is about 1.9 eV on its k-mesh, though a mesh can miss the band edges.", "d is half of χ⁽²⁾, in Voigt's notation with x, y and z along a, b and c. Symmetry, and Kleinman's at low frequency, gives the entries that aren't listed, and all change sign in the inverted crystal.", "A powder's d is Kurtz and Perry's root mean square over orientations, which ignores phase matching. The largest d is a size, without its sign.", "A direction in square brackets is a lattice vector's.", "The remaining notes are on the crystal's structure and ground state.", "The gap in r²SCAN is typically 20 to 30% too narrow, by our tests."], "values": {"powder_d_pm_per_V": 13.7, "largest_d_with_pump_and_harmonic_polarised_alike_pm_per_V": 18.7, "light_polarised_for_that_d": "along [111]", "d_pm_per_V": {"d14": 16.2}, "refractive_index": 2.706, "miller_ratio_pm_per_V": 0.054}, "measured": ["Measured: refractive index 3 (zincblende, at 500 nm).", "Measured: refractive index 3.03 (near the band gap wavelength).", "Measured: refractive index 3.03 (near the band-gap wavelength)."], "structure": {"cell": {"a": 5.479}, "sites": [["Al", "4a", 0, 0, 0], ["P", "4c", 0.25, 0.25, 0.25]], "relaxed_in": "r²SCAN", "starting_structure": "a measured one from the Crystallography Open Database"}, "ground_state": {"method": "r²SCAN", "program": "dft", "energy_above_hull_meV_per_atom": 0, "magnetic_order": "none"}, "notes_on_the_results": {"notes": ["Miller's ratio is the powder's d over the cube of the mean linear susceptibility. The run bounds its own numerical error at 0.02 pm/V in an entry of d."]}, "run_times": {"this_property": ["r²SCAN DFPT Raman tensors and χ⁽²⁾ with their ground state (2 atoms, 4×4×4 k-mesh, 10×10×10 k-mesh for the field's response in a reduced basis): 63 s on 16 vCPUs (AMD EPYC)."]}}